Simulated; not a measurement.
{"formula": "Ca3Ge4", "space_group": "P6_3/m", "property": "spin–orbit splittings at the band edges", "method": {"name": "r²SCAN with spin–orbit coupling", "program": "dft", "known_error": "In our tests on 11 semiconductors with no atom heavier than tellurium, r²SCAN's split-off energies were typically 5% under the measured ones (in Carrier and Wei, arXiv:cond-mat/0403409), while its gaps are usually too narrow, and its spin splittings have had only one test against measurement (Sakano et al., arXiv:1205.3005)."}, "notes": ["The bands, and so the gap, were made self-consistent with spin–orbit coupling, with no atom moved.", "The crystal has an inversion, which with time reversal keeps every level twofold, so no band's spins are split.", "Coordinates of k are in the reciprocal axes of the conventional cell."], "caution": "The crystal's structure or ground state is in some doubt; see the notes after the results.", "structure": {"cell": {"a": 8.711, "c": 15.166}, "sites": [["Ca", "2a", 0, 0, 0.25], ["Ca", "2b", 0, 0, 0], ["Ca", "2c", "1/3", "2/3", 0.25], ["Ca", "12i", 0.0914, 0.4252, 0.5997], ["Ge", "2d", "2/3", "1/3", 0.25], ["Ge", "4f", "1/3", "2/3", 0.0526], ["Ge", "6h", 0.3697, 0.0563, 0.25], ["Ge", "12i", 0.0897, 0.3462, 0.1049]], "relaxed_in": "r²SCAN", "starting_structure": "a calculated one from the Materials Project"}, "values": {"r²SCAN_gap_without_the_coupling_eV": 0.48, "r²SCAN_gap_with_the_coupling_eV": 0.48, "valence_top_at": "near k = (0.25, 0.04, 0)", "conduction_bottom_at": "near k = (0.42, 0.12, 0)", "valence_spin_splitting_meV": 0, "valence_spin_splitting_coefficient_α_eV_Å": 0, "conduction_spin_splitting_meV": 0, "conduction_spin_splitting_coefficient_α_eV_Å": 0}, "ground_state": {"method": "r²SCAN", "program": "dft", "energy_above_hull_meV_per_atom": 13, "magnetic_order": "none"}, "notes_on_the_results": {"notes": ["Without the coupling, neither edge is a threefold level that lies clear of the other bands, so no split-off energy is given.", "The remaining notes are on the crystal's structure and ground state.", "Learned potentials relaxed some other structures of this formula and put them higher, and DFT didn't calculate them, so one may still be lower.", "In r²SCAN, a gap as narrow as this crystal's is often half the real one, or less."]}, "run_times": {"this_property": ["r²SCAN+SOC single point with band energies (42 atoms, 18 k-points, with a search for the band edges over many further k-points): 83 s on 16 vCPUs (Intel Xeon)."]}}